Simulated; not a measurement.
{"subject": "Diffusion of one Zn adatom on Rh(100)", "series": ["Adatoms on Rh(100), in which the adatom changes", "Zn adatoms on metals' fcc (100) faces, in which the substrate's metal changes"], "substrate": "The cell has Rh₈₀ and one adatom, in 10.71 × 10.71 Å at 90°, and is 23.1 Å high. It was cut from the fcc crystal (a = 3.788 Å in r²SCAN+rVV10), with close-packed rows along x, and its lowest 32 atoms are held. The clean slab was relaxed in each semilocal method, also from one random shake, which found nothing lower by over 0.02 eV. No other reconstruction was tried, whatever the real face does.", "method": {"r²SCAN+rVV10": "Plane-wave PAW in the DFT code, with a cutoff of 450 eV (the middle of a smooth one), 3 × 3 k-points centred on Γ, Gaussian smearing of 0.15 eV extrapolated to zero, and a dipole correction. Sites and saddles were run without spin, unless a test of each found a lower magnetic state. Each site and saddle is converged to 0.03 eV/Å on DFT's own forces, and each saddle's DFT curvature along its path is negative or nearly zero, unless a doubt says otherwise. Forces had an SCF tolerance of 1e-6 eV an atom, which is looser than the default. Each energy had the default, and the program's search for lower electronic states.", "PBEsol": "Converged in the same way at its own lattice constant (-0.2%), with a cutoff of 420 eV. Its points began at r²SCAN+rVV10's, and it had no search of its own for other sites or paths.", "RPBE": "Converged in the same way at its own lattice constant (+1.7%), with a cutoff of 420 eV. Its points began at r²SCAN+rVV10's, and it had no search of its own for other sites or paths.", "search": "The learned potential PET-MAD-S v1.6.0, corrected to this case's 7 r²SCAN+rVV10 points, proposed the structures. From 5 unlike places it found 1 site and traced 1 path between sites, and 2 exchanges with one surface atom, of which DFT followed the lowest if it came within about 0.6 eV of the hops. Every energy here is DFT's, but which sites a saddle joins, and the stability of each point in other directions, rest on that corrected potential. An exchange that DFT didn't follow can still end far below the adatom's lowest site.", "left_out": "The energies have no zero-point or thermal part, and no spin–orbit coupling. The cell is neutral, and the surface has no defects but those named."}, "known_errors": ["Against 87 measured barriers on flat faces, mostly of metals, r²SCAN+rVV10's median error is 26% (0.08 eV), more often too high than too low, which misses our mark of 20%. Between cases that share an adatom or a substrate and differ by over 0.1 eV, it has the right order in 169 of 186 pairs, with a mean error of 47% of the mean difference. The measurements have errors too, and those of different laboratories sometimes differ severalfold. On the 67 that all three have, the median errors are 25% in r²SCAN+rVV10, 26% in PBEsol and 19% in RPBE.", "Against 26 measured adsorption energies of metal atoms, nearly all on metals, r²SCAN+rVV10's median error is 26% (0.53 eV; always guessing the measured median gives 15%), and it binds too strongly in 21. That misses our mark of 10%.", "A harder search from other starts, begun on another potential, was made for 24 random cases of this sort. It changed none of 31 barriers by over 0.03 eV, and 2 more had a value in only one of the searches. Rearranged structures are only met by chance, and it met one over 0.1 eV below the usual search's lowest in 1 of those cases. In one its lowest site was 1.6 eV (20%) higher.", "In 15 random cases on flat metals, two more layers with a finer k-mesh and more vacuum changed barriers by a mean of 0.01 eV (2% of their mean size) and at most 0.03 eV, and adsorption energies by a mean of 0.04 eV (1% or less of their mean size) and at most 0.14 eV. In 1 case the larger cell gave no barrier. In one more the two cells' lowest sites were unlike structures, 2.8 eV apart.", "In 11 random cases on flat metals, a wider cell changed barriers by a mean of 0.01 eV (3% of their mean size) and at most 0.07 eV, and adsorption energies by a mean of 0.04 eV (1% of their mean size) and at most 0.11 eV. In one more the two cells' lowest sites were unlike structures, 1.1 eV apart."], "meanings": "An adsorption energy is from the clean slab and the free atom, and is negative where the atom binds. A barrier for hopping is the highest saddle on the lowest route that was found from the adatom's lowest site to a copy of it, less that site's energy. A structure counts as rearranged, and not as a site, if an atom of the slab has left its place, or if the adatom lies over 2 Å below where it would touch the slab from above (by covalent radii).", "doubts": ["Some of these results are doubtful; see the notes after them."], "energies_eV": {"barrier for hopping, in the easiest direction": {"r²SCAN+rVV10": 0.661, "PBEsol": 0.65, "RPBE": 0.504}, "adsorption energy": {"r²SCAN+rVV10": -2.72, "PBEsol": -2.574, "RPBE": -1.71}}, "agreement_between_methods": ["The barrier for hopping spans 0.157 eV among these 3 methods, or 26% of their mean size.", "The adsorption energy spans 1.010 eV among these 3 methods, or 43% of their mean size.", "They agree on the sign of each energy that more than one of them gives."], "rates_per_second": {"about": "At 25, 100, 250 and 400 °C, for crossing one copy of that saddle from the site that its barrier counts from, by transition-state theory with no tunnelling or recrossing. Every method takes r²SCAN+rVV10's prefactors, which treat the adatom alone, on a held slab, as a quantum harmonic oscillator. The prefactors haven't been checked against measurements, and an error of 0.1 eV in a barrier changes a rate 49-fold at 25 °C and 5.6-fold at 400 °C.", "hopping, in the easiest direction": {"prefactor": "4.1e12, 4.1e12, 4.1e12, 4.1e12 (from vibrations of 3.9, 3.9 and 5.3 THz at the site, and 3.5 and 5.6 THz across the saddle)", "r²SCAN+rVV10": "2.8e1, 4.9e3, 1.8e6, 4.6e7", "PBEsol": "4.3e1, 6.8e3, 2.2e6, 5.5e7", "RPBE": "1.2e4, 6.4e5, 5.7e7, 6.9e8", "fastest_over_slowest": "4.5e2, 1.3e2, 33, 15"}}, "routes_in_r²SCAN+rVV10": {"barrier for hopping, in the easiest direction": "Routes of this height span the whole plane. On the corrected potential one of them has 1 move, of 2.7 Å, and advances by (0.0, 2.7) Å."}, "sites_and_saddles_in_r²SCAN+rVV10": {"lowest site": {"place": "a fourfold hollow", "nearest_neighbours_A": "4 Rh at 2.52", "height_over_the_clean_slab's_outermost_atom_A": 1.64, "most_displaced_atom_of_the_slab": "Rh, by 0.05 Å", "adatom's_Bader_charge_e": 0.33, "adatom's_Hirshfeld_moment_muB": 0.0, "change_in_the_work_function_eV": -0.22, "atoms_around_the_adatom_A": "Zn 0.00 0.00 0.00; Rh 1.37 1.37 -1.62; Rh -1.37 -1.37 -1.62; Rh 1.37 -1.37 -1.62; Rh -1.37 1.37 -1.62; Rh 0.00 0.00 -3.42"}, "saddle of the hop": {"energy_over_the_lowest_site_eV": 0.661, "place": "a bridge", "nearest_neighbours_A": "2 Rh at 2.42", "height_over_the_clean_slab's_outermost_atom_A": 1.98, "most_displaced_atom_of_the_slab": "Rh, by 0.05 Å", "adatom's_Bader_charge_e": 0.32, "adatom's_Hirshfeld_moment_muB": 0.0, "change_in_the_work_function_eV": -0.39, "adatom's_rough_share_of_the_motion_along_the_path": 0.98, "atoms_around_the_adatom_A": "Zn 0.00 0.00 0.00; Rh 1.38 0.00 -1.99; Rh -1.39 0.00 -1.99; Rh 1.34 -2.68 -1.97; Rh 1.34 2.68 -1.97; Rh -1.34 -2.68 -1.97; Rh -1.34 2.68 -1.97; Rh 0.00 -1.34 -3.79; Rh 0.00 1.34 -3.79"}}, "clean_surface": {"work_function_eV": {"r²SCAN+rVV10": 5.21, "PBEsol": 5.24, "RPBE": 4.9}, "top_layer's_d_band_centre_from_the_Fermi_level_eV": {"r²SCAN+rVV10": {"Rh": -1.83}}}, "free_atom": {"moment_muB": {"r²SCAN+rVV10": 0.0, "PBEsol": 0.0, "RPBE": 0.0}}, "notes_on_the_results": {"doubts": ["For the lowest site, saddle of the hop and clean slab, the program warned in r²SCAN+rVV10 that it couldn't rule out a lower magnetic state."]}, "run_times": ["r²SCAN+rVV10 relaxation of a bulk metal in the DFT code (1 atoms): 9 s on 8 vCPUs (AMD EPYC).", "r²SCAN+rVV10 relaxation of a clean slab (80 atoms): 1,579 s on 16 vCPUs (AMD EPYC).", "search for sites and paths on the learned potential PET-MAD-S v1.6.0 (81 atoms): 208 s on 8 vCPUs (AMD EPYC).", "r²SCAN+rVV10 single points that steer the search in the DFT code (81 atoms): 15 s on one H100.", "search for sites and paths on the learned potential PET-MAD-S v1.6.0, corrected to the DFT points so far, 2 runs (81 atoms): 170 to 245 s each on 8 vCPUs (AMD EPYC, Intel Xeon).", "r²SCAN+rVV10 points that settle a minimum, and its search for lower states, in the DFT code (81 atoms): 141 s on one H100.", "r²SCAN+rVV10 points that settle a saddle, and its search for lower states, in the DFT code (81 atoms): 167 s on one H100.", "r²SCAN+rVV10 single point of a clean slab, with the search for lower states, in the DFT code (80 atoms): 1,683 s on 16 vCPUs (AMD EPYC).", "r²SCAN+rVV10 states of a free atom in the DFT code (1 atoms): 23 s on 8 vCPUs (AMD EPYC).", "r²SCAN+rVV10 single points for the adatom's vibrations in the DFT code, 2 runs (81 atoms): 25 to 31 s each on one H100.", "PBEsol relaxation of a bulk metal in the DFT code (1 atoms): 8 s on 8 vCPUs (AMD EPYC).", "PBEsol relaxation of a clean slab, 2 runs (80 atoms): 23 to 301 s each on 16 vCPUs (AMD EPYC).", "PBEsol single point of a clean slab, with the search for lower states, in the DFT code (80 atoms): 259 s on 16 vCPUs (AMD EPYC).", "PBEsol states of a free atom in the DFT code (1 atoms): 11 s on 8 vCPUs (AMD EPYC).", "PBEsol points that settle a minimum, and its search for lower states, in the DFT code (81 atoms): 48 s on one H100.", "PBEsol points that settle a saddle, and its search for lower states, in the DFT code (81 atoms): 38 s on one H100.", "RPBE relaxation of a bulk metal in the DFT code (1 atoms): 8 s on 8 vCPUs (AMD EPYC).", "RPBE relaxation of a clean slab, 2 runs (80 atoms): 21 to 274 s each on 16 vCPUs (AMD EPYC).", "RPBE single point of a clean slab, with the search for lower states, in the DFT code (80 atoms): 300 s on 16 vCPUs (AMD EPYC).", "RPBE states of a free atom in the DFT code (1 atoms): 7 s on 8 vCPUs (AMD EPYC).", "RPBE points that settle a minimum, and its search for lower states, in the DFT code (81 atoms): 47 s on one H100.", "RPBE points that settle a saddle, and its search for lower states, in the DFT code (81 atoms): 32 s on one H100."]}